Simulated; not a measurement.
{"formula": "La2Zr2O7", "space_group": "Fd-3m", "property": "relaxed structure and ground state", "method": {"name": "vdW-DF3-opt2", "program": "VASP 6.6.1", "in_general": "The crystal is relaxed with density functional theory in VASP, a plane-wave PAW code, using vdW-DF3-opt2, a nonlocal van der Waals functional, with spin. DFT starts from a learned potential's guess (PET-MAD or PET-OMat) where that lies near the starting structure, and from the starting structure too where the guess goes far. A few collinear magnetic orders are tried wherever a moment survives, and the relaxation keeps the starting symmetry unless such an order lowers it. All this is at 0 K, for perfectly ordered crystals, without zero-point energy, spin–orbit coupling or a Hubbard U. VASP gives the energies, forces and stresses, and our own optimiser moves the atoms and the cell, with the stress corrected for the finite cutoff."}, "values": {"volume_Å3_per_atom": 14.28, "density_g_per_cm3": 6.05, "formation_energy_eV_per_atom": -3.73, "band_gap_eV": 3.93, "least_direct_gap_eV": 3.93, "magnetic_order": "none"}, "structure": {"origin_choice": 2, "cell": {"a": 10.792}, "sites": [["La", "16c", 0, 0, 0], ["Zr", "16d", 0.5, 0.5, 0.5], ["O", "8a", 0.125, 0.125, 0.125], ["O", "48f", 0.4176, 0.125, 0.125]], "relaxed_in": "vdW-DF3-opt2", "starting_structure": "a measured one from the Crystallography Open Database", "before_relaxation": {"space_group": "Fd-3m", "origin_choice": 2, "cell": {"a": 10.786}, "sites": [["La", "16c", 0, 0, 0], ["Zr", "16d", 0.5, 0.5, 0.5], ["O", "8a", 0.125, 0.125, 0.125], ["O", "48f", 0.42, 0.125, 0.125]]}}, "measured": ["Measured at an unlisted temperature: a = 10.786 Å (Deiseroth and Müller-Buschbaum, Zeitschrift für anorganische und allgemeine Chemie, 1970; COD 2002248). The relaxed volume is 0.2% larger. In the measured cell, the relaxed fractional coordinates put every atom within 0.03 Å of its measured place."], "notes_on_the_results": {"notes": ["Relaxed La₂Zr₂O₇: space group Fd-3m, 22 atoms in the primitive cell, 14.28 Å³ per atom, 6.05 g/cm³", "Neighbours: La has 8 O (2 at 2.34 and 6 at 2.63 Å, the nearest two 180° apart). Zr has 6 O at 2.11 Å [ZrO₆ octahedron, angles 82 to 98°]. O1 has 4 La at 2.34 Å. O2 has 2 Zr at 2.11 Å (130° apart) and 2 La at 2.63 Å. The shortest La–La distance is 3.82 Å, La–Zr 3.82 Å and Zr–Zr 3.82 Å.", "Formation energy: −3.730 eV per atom, from double hcp La (space group P6_3/mmc), hcp Zr (space group P6_3/mmc) and O₂ molecules.", "Magnetism: no moments survive from a start with parallel spins.", "Band gap (vdW-DF3-opt2): 3.93 eV, direct, at Γ."]}, "run_times": {"this_calculation": ["VASP, vdW-DF3-opt2 single point, 2 runs (22 atoms): 1.8 min (4×4×4 k-mesh) and 4.8 min (16 k-points, spin-polarised, light settings) on 32 vCPUs (AMD EPYC).", "The learned potential PET-OMat, finite-difference Hessian to precondition DFT's relaxation (22 atoms): 14 s on 4 vCPUs (AMD EPYC).", "VASP, vdW-DF3-opt2 relaxation (22 atoms, 16 k-points, 3 steps): 2.7 min on 32 vCPUs (AMD EPYC).", "VASP, vdW-DF3-opt2 single point with band energies (22 atoms, 3×3×3 k-mesh, bands at 25 k-points): 4.8 min on 32 vCPUs (AMD EPYC).", "Together these used 7.5 vCPU-hours."]}}